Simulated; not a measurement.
{"formula": "InSbBr6", "space_group": "C2", "property": "band gap under pressure", "method": {"name": "r²SCAN+rVV10, from cells of slightly less and more volume with the shape and atoms relaxed, at 0 K", "program": "dft", "known_error": "In our tests of r²SCAN on nine mostly stiff crystals without moments, the gap's dE/d ln V was on average 1.0 eV from the measured one and its dE/dP 7 meV per GPa, though a soft crystal's error per GPa can be many times that."}, "notes": ["Its molecules, chains or layers are only weakly bound to one another, so the modulus, and any slope per GPa, is rough.", "The slopes leave out spin–orbit coupling, which can change them.", "The remaining notes are on the crystal's structure and ground state.", "The gap of a halide in r²SCAN+rVV10 is typically 25 to 35% too narrow, by our tests.", "With spin–orbit coupling a gap in r²SCAN+rVV10 is usually too narrow, so it needn't be nearer the real one than the gap without."], "caution": "Some of these results are doubtful; see the notes after them.", "values": {"gap_slope_with_pressure_meV_per_GPa": -180, "gap_slope_with_log_volume_eV": 2.44, "least_direct_gap_slope_with_log_volume_eV": 0.5, "hydrostatic_bulk_modulus_GPa": 13.6}, "structure": {"cell": {"a": 6.868, "b": 11.909, "c": 6.716, "beta": 109.62}, "sites": [["In", "2a", 0, 0, 0], ["Sb", "2a", 0, 0.3327, 0], ["Br", "4c", 0.2368, 0.1589, 0.2539], ["Br", "4c", 0.2383, 0.9985, 0.7534], ["Br", "4c", 0.2428, 0.8415, 0.2498]], "relaxed_in": "r²SCAN+rVV10", "starting_structure": "a calculated one from the Open Quantum Materials Database"}, "ground_state": {"method": "r²SCAN+rVV10", "program": "dft", "energy_above_hull_meV_per_atom": 15, "band_gap_eV": 2.4, "band_gap_with_spin_orbit_eV": 2.29, "magnetic_order": "none"}, "notes_on_the_results": {"notes": ["With 2% less and more volume (steps of 0.02 in ln V), and the shape and atoms relaxed, the pressure changes by +0.30 and −0.25 GPa, which is a bulk modulus of 13.6 GPa. Each 1% of volume changes a by 0.26%, b by 0.25% and c by 0.45%, and the angles too.", "The r²SCAN+rVV10 gap changes by −49 meV when squeezed and by +49 meV when stretched, so dE/d ln V is 2.44 eV and dE/dP is −179.7 meV per GPa.", "The least direct gap changes by −10 meV when squeezed and by +10 meV when stretched, so its dE/d ln V is 0.50 eV and its dE/dP is −36.7 meV per GPa.", "A slope of under 1 eV in the volume is within the method's error, so even its sign is unsure."]}, "run_times": {"this_property": ["r²SCAN+rVV10 relaxation in a fixed cell, 7 runs (8 atoms, 180 k-points): from 9 s (1 step) to 57 s (7 steps) on 16 vCPUs (Intel Xeon), summing to 3.1 min.", "r²SCAN+rVV10 single point with band energies, 3 runs (8 atoms, 36 k-points, bands at 49 k-points): 18 to 27 s each on 4 vCPUs (Intel Xeon), summing to 63 s.", "Together these used 54 vCPU-minutes."]}}